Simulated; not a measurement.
{"formula": "VFeNiGa", "space_group": "I-4m2", "property": "optical response and colour of a metal", "method": {"name": "r²SCAN", "program": "dft", "known_error": "In our tests on 21 metals, its reflectance near 633 nm missed the measured one by 4 percentage points in the median, but by 19 to 28 in copper, TiN and AuAl₂, and in an earlier test by 38 in VN."}, "notes": ["The spectrum is that of independent particles, without local fields or spin–orbit coupling. The free electrons' damping isn't calculated, but taken as 0.1 eV. The transitions between bands are smeared by 0.1 eV, and their lifetimes, which would smooth peaks and dips, are left out.", "A reflectance is a flat surface's at normal incidence, and the colour is that of its mirror reflection in daylight. They and ε are means over polarisations. The film is free-standing and has that mean ε, and the sunlight is AM1.5G. The sphere is far smaller than the wavelength, and a value for a range is a mean over photon energy.", "These are the figures of the magnetic order that is given, and can change much with that order. The plasma energy and colour can be far off if the moments are false.", "The lowest plasmon is taken as the first energy at which ε₁ rises through zero with an ε₂ under 2, or under 5 if that zero is sharp. The strongest peak of energy loss can lie far higher. Over 8 eV ε₁ often grazes zero, so the plasmon can be many eV wide, and another zero could have counted. Its energy hasn't been tested against measurement.", "The remaining notes are on the crystal's structure and ground state.", "r²SCAN puts the magnetic metals Cr, Fe and Co too low in energy beside many of their compounds, so one that has been made can seem unstable, most of all where that element is among its competing phases.", "r²SCAN can give a metal moments that are too large, or that the real one lacks, and can choose the wrong order."], "caution": "The crystal's structure or ground state is in some doubt; see the notes after the results.", "values": {"unscreened_plasma_energy_of_free_electrons_eV": 3.21, "least_unscreened_plasma_energy_over_polarisations_eV": 3.13, "lowest_plasmon_eV": 16.5, "interband_onset_eV": null, "reflectance_percent": {"450 nm": 59, "550 nm": 56, "633 nm": 56, "650 nm": 56}, "permittivity_at_633_nm": {"ε1": 7.0, "ε2": 29}, "interband_ε2": {"0.5 eV": 42, "0.75 eV": 39, "1 eV": 30, "1.25 eV": 25, "1.5 eV": 27, "2 eV": 28, "3 eV": 17, "5 eV": 7.6}, "colour_CIELAB": {"L*": 80, "a*": 0, "b*": -2, "C*": 2}, "sunlight_absorbed_by_an_opaque_piece_percent": 43, "daylight_through_a_10_nm_film_percent": 15, "absorption_of_a_small_sphere_in_water_um2_per_um3": {"400 to 700 nm": 11, "700 to 1350 nm": 3.9}, "mean_interband_ε2_from_800_to_2500_nm": 31}, "structure": {"cell": {"a": 4.062, "c": 5.824}, "sites": [["V", "2a", 0, 0, 0], ["Fe", "2c", 0, 0.5, 0.25], ["Ni", "2d", 0, 0.5, 0.75], ["Ga", "2b", 0, 0, 0.5]], "relaxed_in": "r²SCAN", "starting_structure": "a calculated one from the Alexandria database"}, "ground_state": {"method": "r²SCAN", "program": "dft", "energy_above_hull_meV_per_atom": 38, "magnetic_order": "antiferromagnetic"}, "notes_on_the_results": {"notes": ["The free electrons' plasma energy is 3.21 eV (3.1 across c and 3.4 along c). The mean ε₁ first rises through zero at 0.59 eV, but with an ε₂ of 39 that is too damped to count as a plasmon. The lowest zero that is sharp, or has little loss, is the plasmon at 16.50 eV.", "The mean ε₂ of the transitions between bands is already over 1 at 0.3 eV, the lowest energy that is looked at, so no onset is given. A clear window, in which it stays under 1 just above the plasmon, is looked for only where the plasmon lies under 5 eV.", "The absorption of a small sphere of it in water has no strong, clear peak between 0.5 and 5 eV, but rises to 69 μm² per μm³ by 5 eV. The sphere's plasmon needs ε₁ near −3.5 and a small ε₂.", "From 2.48 eV to 2.57 eV, ε₁ is negative for one polarisation and positive for another, and that is the widest of several such stretches. But to count as hyperbolic it has to be larger in size than ε₂ in both, and no such range is 0.05 eV wide. Within that stretch it comes nearest at 2.54 eV, where ε is −1.7 + 27i across c and 1.9 + 30i along c.", "The remaining notes are on the crystal's structure and ground state.", "The crystal's relaxation moved far from the starting structure.", "The crystal's structure is within 0.1 Å of space group F-43m."]}, "run_times": {"this_property": ["r²SCAN single point with independent-particle optics (8 atoms, 2,048 k-points, 124 bands, k·p interpolation between the k-points, spin-polarised): 2.8 min on 16 vCPUs (Intel Xeon)."]}}